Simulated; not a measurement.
{"material": "amorphous Ge₃₂Sb₂₇Te₂₄Se₁₇", "family": "infrared chalcogenide glasses", "design": {"base": "Ge", "second": "Te", "second_percent": 24, "third": "Sb", "third_percent": 27, "fourth": "Se", "fourth_percent": 17}, "nominal_atomic_percent": {"Ge": 32.0, "Sb": 27.0, "Se": 17.0, "Te": 24.0}, "method": "One cell of this glass, which learned potentials quenched from the melt and DFT then relaxed. One cell's values scatter about the glass's. The melts were cooled under a load, which was chosen to bring six trial glasses near their measured densities. So fast a quench leaves more disorder than a real glass has, and the composition may really crystallise or unmix. VASP then calculated the cells in r²SCAN+rVV10 at one k-point, without spin. A cell counts as relaxed if no force is over 0.15 eV/Å. A learned potential proposes how the ions follow a strain or a field, and directions in which it slides are pinned. That can leave one cell's modulus a fifth too high. The moduli are Voigt's averages, an upper bound. Neighbours are counted within 0.4 Å of the sum of their covalent radii but not across four-membered rings, and their means are over the atoms. The mean bond length averages each kind of bond's median. The formation energy is from the elements' crystals and molecules, whose runs had their own cutoff and k-meshes, with no correction. The electrons' responses are plain r²SCAN's. The spectrum is of independent electrons on a finer mesh, with the empty bands raised by HSE06's shift. Tauc's line is fitted where α is 100,000 to 400,000 per cm. The index is at 1550 nm, from that spectrum alone. The index leaves out the defects' absorption, below the Tauc gap or under 0.25 eV in r²SCAN. A nearly gapless cell's index can be a fifth from the others'.", "check_against_measurements": {"summary": "Against measurements on chalcogenide films and glasses, this method's mean error, and its root-mean-square error in a change, were: density 3% low and 4% (32 cases, and 1 with no value); Young's modulus 14% low and 20% (32 cases); index 7% high and 11% (18 cases); dielectric constant κ 4% high and 24% (8 cases, and 2 with no value); Tauc gap 22% low and 29% (27 cases). Over amorphous materials of all sorts, they were 1% high and 2% for 50 bond lengths, and 1% high and 13% for 53 coordination numbers. Between like materials the Tauc gap did no better than predicting no change. There were too few cases to judge dielectric constant κ. No formation energy or thermal conductivity was compared.", "properties": {"density": {"bar": "met", "least_change_taken_as_resolved": "10%"}, "Young's modulus": {"bar": "missed, with an error in a change of 20%, against a bar of 13% and 44% for predicting no change", "least_change_taken_as_resolved": "22%"}, "refractive index": {"bar": "missed, with an error in a change of 11%, against a bar of 3.5% and 22% for predicting no change", "least_change_taken_as_resolved": "13%"}, "mean bond length": {"bar": "missed, with an error in a change of 2.7% among films, against a bar of 2% and 22% for predicting no change", "least_change_taken_as_resolved": "4%"}, "mean coordination number": {"bar": "missed, with an error in a change of 13% (15% among films), against a bar of 10% and 69% for predicting no change", "least_change_taken_as_resolved": "17%"}}, "failed": {"Tauc gap, between like materials": "an error in a change of 29%, against a bar of 9% and 24% for predicting no change"}}, "atoms_in_the_cell": {"Ge": 33, "Sb": 28, "Se": 17, "Te": 25}, "density_g_per_cm3": 5.457, "youngs_modulus_gpa": 28.984, "mean_coordination": 2.99, "mean_bond_length_angstrom": 2.665, "formation_energy_ev_per_atom": 0.013, "refractive_index": 4.756, "tauc_gap_ev": 0.403, "bulk_modulus_gpa": 22.69, "shear_modulus_gpa": 11.26, "electronic_dielectric_constant": 19.077, "hse06_gap_between_levels_at_gamma_ev": 0.681, "failures": [], "structure_from_the_learned_potential": {"cubic_cell_side_angstrom": 14.584, "positions_angstrom": {"Ge": [[6.186, 0.99, 12.651], [4.852, 8.579, 13.881], [8.04, 0.563, 9.033], [12.969, 5.979, 9.805], [0.464, 6.109, 8.311], [4.453, 12.224, 11.582], [11.642, 2.687, 2.777], [12.093, 0.496, 0.625], [5.619, 14.355, 8.641], [6.595, 13.835, 1.65], [10.342, 8.78, 2.394], [8.073, 11.041, 8.719], [9.698, 1.076, 0.11], [7.793, 2.164, 7.075], [2.764, 3.468, 4.085], [5.826, 8.158, 10.291], [0.537, 7.0, 4.96], [1.382, 10.513, 12.599], [6.451, 1.332, 5.119], [13.019, 12.07, 10.541], [4.307, 5.184, 0.996], [10.245, 4.87, 7.731], [4.222, 10.257, 0.982], [2.329, 9.334, 2.23], [10.39, 8.248, 7.688], [2.607, 7.338, 3.681], [5.272, 3.268, 4.071], [8.409, 10.129, 1.301], [10.375, 14.246, 9.576], [8.26, 13.65, 14.453], [9.906, 2.344, 12.577], [13.506, 9.551, 1.336], [9.953, 10.971, 5.457]], "Sb": [[3.142, 4.09, 10.403], [3.251, 14.007, 3.172], [5.821, 3.045, 1.469], [1.305, 0.434, 12.662], [1.157, 11.494, 3.265], [1.589, 10.388, 8.926], [14.418, 2.905, 12.105], [6.466, 5.545, 4.91], [8.384, 5.954, 9.38], [14.431, 13.835, 0.277], [1.987, 5.182, 2.224], [9.006, 2.689, 2.14], [5.549, 11.717, 5.65], [4.426, 14.376, 5.897], [8.265, 0.199, 3.527], [13.557, 2.874, 6.296], [1.24, 1.431, 3.212], [7.902, 5.761, 0.216], [6.199, 11.31, 2.476], [7.738, 8.398, 7.481], [4.444, 0.608, 0.798], [6.477, 4.406, 7.647], [3.608, 6.283, 13.283], [1.261, 4.618, 6.133], [12.053, 5.902, 14.47], [14.119, 14.099, 9.094], [13.625, 10.251, 4.964], [7.509, 8.504, 13.901]], "Se": [[2.01, 12.289, 10.726], [11.306, 6.507, 6.346], [4.221, 9.475, 11.716], [0.344, 0.791, 5.555], [13.839, 9.86, 10.022], [12.912, 4.16, 4.119], [12.145, 0.383, 3.059], [10.608, 12.007, 10.467], [0.222, 8.191, 7.029], [11.431, 10.33, 7.231], [13.225, 7.953, 3.555], [7.302, 13.41, 12.299], [2.034, 2.803, 13.569], [11.852, 3.918, 9.253], [9.739, 3.166, 6.095], [9.728, 11.83, 0.207], [0.849, 3.057, 9.654]], "Te": [[4.254, 7.097, 5.718], [13.021, 2.973, 0.523], [7.817, 2.469, 10.909], [2.509, 6.775, 9.733], [3.973, 3.188, 7.849], [0.979, 8.267, 0.218], [5.389, 11.639, 8.76], [10.061, 5.027, 12.625], [2.917, 10.523, 5.305], [10.973, 7.7, 10.199], [8.393, 9.058, 4.672], [3.025, 12.157, 14.201], [9.803, 6.105, 2.262], [5.883, 6.989, 2.09], [8.07, 9.367, 11.299], [11.478, 8.737, 14.277], [11.797, 0.96, 11.448], [8.48, 12.827, 6.543], [4.279, 0.572, 10.843], [14.029, 6.084, 12.236], [13.515, 11.755, 13.219], [0.831, 12.43, 7.156], [5.917, 5.778, 11.732], [11.619, 11.681, 3.581], [11.855, 14.34, 7.441]]}}, "structure_relaxed_by_dft": {"cubic_cell_side_angstrom": 14.652, "positions_angstrom": {"Ge": [[6.039, 1.067, 12.695], [4.99, 8.625, 13.977], [8.076, 0.598, 9.171], [12.926, 6.157, 9.904], [0.267, 6.097, 8.276], [4.48, 12.03, 11.631], [11.833, 2.634, 2.986], [12.184, 0.475, 0.701], [5.728, 14.267, 8.631], [6.744, 13.885, 1.675], [10.303, 8.868, 2.441], [8.066, 10.88, 8.629], [9.792, 1.12, 0.22], [7.77, 2.168, 7.139], [2.863, 3.474, 4.068], [5.816, 8.359, 10.279], [0.497, 6.884, 4.94], [1.355, 10.512, 12.619], [6.523, 1.313, 5.133], [13.046, 12.125, 10.595], [4.311, 5.229, 0.969], [10.314, 4.922, 7.768], [4.259, 10.342, 0.944], [2.378, 9.369, 2.228], [10.371, 8.26, 7.566], [2.599, 7.376, 3.716], [5.367, 3.264, 4.043], [8.473, 10.249, 1.21], [10.435, 14.403, 9.707], [8.346, 13.792, 14.499], [9.925, 2.437, 12.776], [13.612, 9.612, 1.25], [9.901, 11.053, 5.401]], "Sb": [[3.083, 4.258, 10.434], [3.358, 14.087, 3.203], [5.94, 3.149, 1.437], [1.3, 0.449, 12.697], [1.159, 11.484, 3.371], [1.503, 10.406, 8.901], [14.528, 2.992, 12.263], [6.558, 5.483, 5.003], [8.505, 6.077, 9.464], [14.568, 13.91, 0.27], [1.996, 5.198, 2.226], [9.146, 2.566, 2.373], [5.48, 11.775, 5.633], [4.444, 14.505, 5.937], [8.376, 0.059, 3.657], [13.948, 2.868, 6.461], [1.344, 1.444, 3.153], [7.848, 5.793, 0.239], [6.251, 11.364, 2.437], [7.711, 8.224, 7.463], [4.612, 0.623, 0.895], [6.402, 4.392, 7.735], [3.678, 6.379, 13.308], [1.629, 4.598, 6.23], [12.152, 5.959, 0.032], [14.21, 14.141, 9.177], [13.566, 10.198, 4.877], [7.679, 8.576, 13.867]], "Se": [[2.072, 12.269, 10.727], [11.461, 6.5, 6.364], [4.085, 9.416, 11.817], [0.403, 0.745, 5.479], [13.85, 9.897, 10.1], [13.143, 4.146, 4.331], [12.395, 0.321, 3.137], [10.649, 12.144, 10.596], [0.158, 8.21, 6.946], [11.318, 10.425, 7.225], [13.288, 8.012, 3.383], [7.24, 13.594, 12.418], [2.114, 2.784, 13.615], [11.885, 4.012, 9.334], [9.722, 3.22, 6.163], [9.781, 11.932, 0.034], [0.84, 3.074, 9.806]], "Te": [[4.32, 7.072, 5.72], [13.115, 2.971, 0.678], [7.848, 2.511, 11.09], [2.391, 6.872, 9.671], [3.854, 3.182, 7.863], [1.069, 8.283, 0.186], [5.371, 11.516, 8.61], [10.21, 5.086, 12.789], [2.87, 10.474, 5.421], [10.782, 7.824, 10.167], [8.345, 9.158, 4.623], [3.067, 12.169, 14.135], [9.788, 6.087, 2.228], [5.909, 6.998, 2.113], [7.84, 9.887, 11.384], [11.557, 8.759, 14.306], [11.788, 1.02, 11.621], [8.432, 12.84, 6.639], [4.31, 0.546, 10.706], [14.029, 6.164, 12.339], [13.583, 11.858, 13.269], [0.782, 12.495, 7.186], [5.958, 5.886, 11.669], [11.562, 11.621, 3.425], [11.926, 14.456, 7.574]]}}, "run_times": ["melt and quench on a learned NEP in LAMMPS, and an anneal on PET-MAD-S 1.6, 6 runs (97 to 103 atoms): 1,117 to 1,240 s each on 4 vCPUs (AMD EPYC).", "r²SCAN+rVV10 relaxation in VASP, 6 runs (97 to 103 atoms): 322 to 1,693 s each on 16 vCPUs (AMD EPYC).", "r²SCAN response to a field in VASP, 3 runs (97 to 103 atoms): 3,188 to 6,381 s each on 16 vCPUs (AMD EPYC).", "r²SCAN+rVV10 elastic constants in VASP, 6 runs (97 to 103 atoms): 808 to 1,514 s each on 16 vCPUs (AMD EPYC, Intel Xeon).", "HSE06 levels in VASP, 4 runs (97 to 103 atoms): 166 to 208 s each on 16 vCPUs (AMD EPYC, Intel Xeon).", "r²SCAN optical spectrum in VASP, 4 runs (97 to 103 atoms): 526 to 618 s each on 16 vCPUs (AMD EPYC, Intel Xeon).", "r²SCAN+rVV10 force constants in VASP, 2 runs (103 atoms): 636 to 712 s each on 16 vCPUs (AMD EPYC).", "r²SCAN response to a field in VASP, with no result: 6,693 s on 16 vCPUs (AMD EPYC)."]}